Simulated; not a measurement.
{"material": "amorphous SiO₂/largely crystalline HfO₂ with an oxide layer of 50% Rb and 50% Sr, at 10.9×10¹⁴ cations/cm²", "family": "thinner and thicker dipole layers between amorphous silica and largely crystalline hafnia", "design": {"dopant": "Rb", "codopant": "Sr", "share": 50, "cations": 12}, "added_cations_1e14_per_cm2": {"Rb": 5.44, "Sr": 5.44}, "method": "Learned potentials made this structure. NEP89 quenched the two films, and PET-MAD relaxed them, and then, with every mass set to 25 u, melted the middle of the stack at 5000 K, held it at 3200 K for 4.5 ps, cooled it to 1400 K in 9 ps and then to 100 K, and relaxed it. r²SCAN at 500 eV (PAW, Γ point, dipole correction) then relaxed it for up to 12 steps, towards 0.12 eV/Å. Atoms tagged 0 stayed where the potentials put them, and those tagged 2 moved as one body. The undoped stacks' and crystalline oxides' values were calculated beforehand in the DFT code, with the same PAW files. A threshold shift is the vacuum step of a blank, which is the same stack with a layer of HfO₂, less this stack's. The blank's layer has as many cations as this one. What HSE06 adds to the blank is taken from a blank with eight. No cell was tested for whether bonds still join the silica to the hafnia.", "check_against_measurements": "At this dose the method failed its check. With La, Al and Y, mean shifts from the blank were 0.37 V off, where predicting no shift gives 0.29, though the three came out in the measured order. From the stack with no layer, which wasn't the check's zero, they were 0.20 V off. The measured values were interpolated or scaled from other doses, and the other elements and quantities are unchecked at this one. No measured shift was compared for Rb. Measured with Sr alone, in other stacks: the most negative of five caps of unknown dose (Kirsch et al., Applied Physics Letters, 2008), whose shifts were 0.25 to 0.6 V in size (Sivasubramani et al., VLSI Symposium 2007).", "limits": "There is no silicon channel, gate metal or fixed charge, and the layer was put at the interface by hand. The potentials have no explicit long-range electrostatics. PET-MAD's energies favour large dipoles more than r²SCAN's do, so it probably exaggerates differences between layers. The slab's free faces can set its gap. The melt's height is fixed by an assumed volume for each oxide, which the added thickness mostly repeats.", "note": "This is one small glass. Its step scatters from glass to glass by 0.6 to 1.2 V, depending on the layer, so only the mean of many is a prediction. A state's shares are as the DFT code divides it among the atoms, and another division would give other shares.", "zero_of_the_shifts": "The blank only adds HfO₂ to HfO₂, which should shift nothing, yet its vacuum step lies 0.41 ± 0.05 V from that of the stack with no layer, for an unknown cause. So the zero of these shifts is unsure by about that much, and those from the blank were mostly more negative than the measured ones.", "threshold_shift_of_all_cells_V": {"mean": -2.36, "standard_error": 0.113, "cells": 120, "mean_from_the_stack_with_no_layer": -1.944}, "r2SCAN": {"vacuum_step_hafnia_less_silica_eV": -0.752, "slab_gap_eV": 2.988, "highest_filled_state_shares": {"O": 0.92, "Si": 0.0, "Hf": 0.0, "Sr": 0.04, "Rb": 0.03}, "lowest_empty_state_shares": {"O": 0.48, "Si": 0.05, "Hf": 0.03, "Sr": 0.25, "Rb": 0.19}, "threshold_shift_V": -1.138, "largest_force_left_eV_per_angstrom": 0.094, "dopants": {"Rb": {"effective_coordination_number": 5.36, "oxygen_bond_angstrom": 2.917, "share_of_its_oxygens_on_Si": 0.88, "share_of_its_oxygens_on_Hf": 0.08}, "Sr": {"effective_coordination_number": 4.62, "oxygen_bond_angstrom": 2.501, "share_of_its_oxygens_on_Si": 0.41, "share_of_its_oxygens_on_Hf": 0.59}}, "Si_O_Si_bridges": 43, "oxygens_on_one_Si": 10, "O_O_bonds": 0}, "structure_from_the_learned_potentials": {"cell_angstrom": [10.5, 10.5, 31.0], "elements": "O Si O O O O O O Si Si O O O Si O O O Si O O Si O O O Si Si O Si Si Si Si O O O O O O Si Si O Si O Si O O O O O Si Si O O O Si O O O Si O O Si O Si O O Si Si O O O O O Hf O O O Hf O O O O O O O O O Hf O Hf O O O O O O O Hf O O O O O Hf O Hf O O O Hf O Hf Hf Hf O O O Hf O Hf Hf O O O Hf Hf O Hf O Hf O O Hf O O O Hf O Hf Hf Hf O Hf O O O Sr Sr O O Rb Rb Rb Rb O O Rb O Sr O Sr O Rb O Sr Sr", "tags": "110000110001111101010001101100011000100010010101110001001001010101101000212111222211222212122122111221111212222212121111211221222122111112122111111111111111111111111", "positions_angstrom": [[5.192, 6.584, 16.2], [0.781, 1.186, 9.496], [7.84, 9.416, 5.878], [8.157, 5.403, 7.668], [1.144, 0.239, 6.125], [3.814, 4.537, 5.866], [7.17, 9.993, 12.579], [6.236, 1.126, 10.09], [5.002, 1.686, 6.401], [2.759, 5.348, 6.828], [5.724, 2.92, 5.655], [5.057, 1.323, 16.454], [4.099, 10.188, 9.578], [5.922, 0.516, 15.409], [10.367, 4.026, 12.444], [6.787, 1.455, 14.356], [7.448, 3.324, 9.176], [0.22, 4.165, 10.916], [1.737, 1.59, 8.247], [7.438, 2.179, 11.905], [8.158, 5.497, 6.04], [0.932, 2.723, 5.927], [3.029, 6.828, 6.247], [9.44, 4.799, 10.051], [2.349, 6.511, 11.458], [9.995, 9.21, 8.931], [9.751, 8.655, 10.387], [8.462, 9.222, 16.407], [6.322, 9.556, 6.444], [4.019, 7.942, 6.862], [8.679, 4.283, 8.718], [5.627, 5.94, 10.042], [1.726, 6.94, 12.834], [1.177, 5.092, 6.727], [6.14, 9.698, 8.062], [0.122, 8.522, 5.882], [6.971, 9.903, 15.945], [4.744, 5.787, 8.724], [5.435, 4.437, 6.109], [9.903, 0.354, 8.98], [5.352, 5.264, 11.508], [5.652, 0.36, 5.784], [0.051, 3.935, 6.505], [6.335, 5.812, 12.62], [9.838, 3.474, 7.9], [5.532, 3.661, 11.066], [8.956, 8.503, 7.918], [2.679, 7.911, 10.511], [2.937, 9.548, 10.623], [6.7, 2.653, 10.497], [4.578, 7.365, 8.299], [5.369, 8.294, 6.031], [9.338, 4.465, 5.551], [6.627, 0.962, 12.761], [8.583, 6.984, 5.64], [2.973, 9.179, 6.772], [0.55, 2.583, 10.342], [1.333, 9.26, 6.729], [5.412, 1.902, 7.946], [1.668, 0.121, 10.453], [9.041, 8.372, 6.296], [4.976, 1.207, 12.606], [1.845, 1.586, 6.627], [1.429, 5.308, 10.708], [5.596, 4.886, 7.671], [3.9, 0.207, 13.364], [5.384, 0.468, 8.897], [3.397, 1.702, 6.218], [3.458, 9.668, 12.173], [3.217, 5.222, 8.411], [0.969, 8.95, 8.286], [6.674, 5.241, 5.411], [6.479, 7.748, 25.163], [1.383, 9.562, 21.64], [10.435, 6.009, 25.536], [1.704, 4.576, 20.346], [8.067, 9.586, 20.036], [9.299, 2.449, 21.972], [2.377, 9.505, 25.584], [5.182, 9.497, 25.533], [2.696, 4.25, 23.76], [10.476, 4.261, 23.573], [4.279, 7.797, 19.847], [8.37, 7.805, 15.636], [2.378, 6.0, 25.578], [7.952, 0.751, 23.772], [6.478, 0.748, 25.16], [7.624, 9.502, 25.589], [0.163, 4.051, 21.49], [10.482, 0.752, 23.576], [2.58, 5.889, 17.983], [10.428, 2.512, 25.527], [2.702, 0.75, 23.768], [2.586, 2.829, 18.133], [5.232, 7.742, 23.575], [7.954, 7.755, 23.779], [2.834, 9.54, 20.09], [4.333, 4.34, 19.779], [6.613, 2.522, 21.731], [5.225, 4.247, 23.567], [2.372, 2.504, 25.578], [4.112, 9.504, 21.885], [5.447, 0.74, 21.414], [9.325, 9.56, 21.94], [2.837, 2.45, 20.114], [10.484, 7.766, 23.584], [1.377, 2.436, 21.658], [7.948, 4.256, 23.767], [3.816, 5.999, 24.05], [7.619, 2.502, 25.578], [9.066, 6.005, 24.063], [1.228, 4.254, 25.156], [3.042, 6.067, 19.898], [5.231, 0.744, 23.572], [1.635, 7.504, 20.24], [5.181, 5.993, 25.528], [5.567, 7.692, 21.445], [9.343, 0.753, 19.942], [0.159, 7.947, 21.535], [8.294, 6.041, 19.939], [5.177, 2.5, 25.525], [9.466, 8.026, 19.991], [8.102, 9.201, 18.028], [1.234, 7.755, 25.166], [1.228, 0.754, 25.161], [4.069, 6.014, 21.867], [3.817, 9.501, 24.055], [7.624, 5.998, 25.587], [9.062, 2.505, 24.053], [6.939, 7.582, 19.772], [10.434, 9.513, 25.547], [3.812, 2.501, 24.049], [4.102, 2.529, 21.838], [6.687, 5.983, 21.71], [6.62, 9.476, 21.514], [8.041, 2.434, 20.315], [9.649, 3.7, 19.824], [6.474, 4.249, 25.155], [0.242, 0.738, 21.407], [9.07, 9.505, 24.067], [2.702, 7.753, 23.771], [5.566, 4.312, 21.418], [1.61, 0.767, 19.828], [9.649, 5.965, 21.687], [3.775, 5.644, 11.743], [0.644, 4.357, 18.063], [2.696, 0.789, 16.825], [2.617, 9.262, 18.12], [2.68, 0.848, 14.146], [2.682, 7.595, 15.232], [8.164, 3.943, 13.978], [2.601, 3.269, 12.829], [9.59, 6.881, 12.415], [7.114, 4.255, 19.827], [9.926, 9.855, 16.262], [7.036, 8.329, 10.337], [4.882, 9.965, 14.521], [4.523, 4.46, 17.311], [9.387, 5.99, 18.347], [6.358, 7.66, 14.375], [6.837, 0.839, 19.818], [10.117, 10.453, 12.726], [4.099, 0.746, 19.894], [5.59, 8.265, 17.785], [0.28, 8.072, 17.961]]}, "structure_after_r2SCAN": {"cell_angstrom": [10.5, 10.5, 31.0], "elements": "O Si O O O O O O Si Si O O O Si O O O Si O O Si O O O Si Si O Si Si Si Si O O O O O O Si Si O Si O Si O O O O O Si Si O O O Si O O O Si O O Si O Si O O Si Si O O O O O Hf O O O Hf O O O O O O O O O Hf O Hf O O O O O O O Hf O O O O O Hf O Hf O O O Hf O Hf Hf Hf O O O Hf O Hf Hf O O O Hf Hf O Hf O Hf O O Hf O O O Hf O Hf Hf Hf O Hf O O O Sr Sr O O Rb Rb Rb Rb O O Rb O Sr O Sr O Rb O Sr Sr", "tags": "110000110001111101010001101100011000100010010101110001001001010101101000212111222211222212122122111221111212222212121111211221222122111112122111111111111111111111111", "positions_angstrom": [[5.548, 6.158, 15.75], [0.774, 1.186, 9.5], [7.84, 9.416, 5.878], [8.157, 5.403, 7.668], [1.144, 0.239, 6.125], [3.814, 4.537, 5.866], [7.174, 9.951, 12.451], [6.233, 1.106, 10.071], [5.002, 1.686, 6.401], [2.759, 5.348, 6.828], [5.724, 2.92, 5.655], [5.171, 1.371, 16.253], [4.072, 10.197, 9.509], [6.036, 0.463, 15.3], [10.38, 4.028, 12.46], [6.933, 1.377, 14.259], [7.448, 3.324, 9.176], [0.201, 4.171, 10.93], [1.737, 1.59, 8.247], [7.46, 2.195, 11.847], [8.158, 5.497, 6.04], [0.932, 2.723, 5.927], [3.029, 6.828, 6.247], [9.425, 4.798, 10.055], [2.34, 6.516, 11.423], [9.995, 9.21, 8.931], [9.776, 8.639, 10.378], [8.615, 9.156, 15.976], [6.322, 9.556, 6.444], [4.019, 7.942, 6.862], [8.679, 4.283, 8.718], [5.653, 5.928, 10.014], [1.752, 6.983, 12.797], [1.177, 5.092, 6.727], [6.14, 9.698, 8.062], [0.122, 8.522, 5.882], [7.046, 9.834, 15.869], [4.744, 5.787, 8.724], [5.435, 4.437, 6.109], [9.903, 0.354, 8.98], [5.345, 5.217, 11.445], [5.652, 0.36, 5.784], [0.051, 3.935, 6.505], [6.39, 5.715, 12.509], [9.838, 3.474, 7.9], [5.466, 3.616, 10.987], [8.956, 8.503, 7.918], [2.668, 7.9, 10.452], [2.944, 9.53, 10.57], [6.688, 2.637, 10.465], [4.578, 7.365, 8.299], [5.369, 8.294, 6.031], [9.338, 4.465, 5.551], [6.703, 0.938, 12.672], [8.583, 6.984, 5.64], [2.973, 9.179, 6.772], [0.545, 2.594, 10.329], [1.333, 9.26, 6.729], [5.412, 1.902, 7.946], [1.689, 0.134, 10.451], [9.041, 8.372, 6.296], [5.047, 1.203, 12.566], [1.845, 1.586, 6.627], [1.415, 5.307, 10.694], [5.596, 4.886, 7.671], [3.98, 0.164, 13.273], [5.376, 0.463, 8.878], [3.397, 1.702, 6.218], [3.578, 9.625, 12.076], [3.217, 5.222, 8.411], [0.969, 8.95, 8.286], [6.674, 5.241, 5.411], [6.77, 7.226, 24.628], [1.639, 9.048, 21.1], [10.726, 5.488, 25.001], [1.944, 4.126, 19.852], [8.353, 9.07, 19.606], [9.57, 1.939, 21.424], [2.668, 8.984, 25.048], [5.473, 8.975, 24.998], [2.987, 3.728, 23.224], [10.767, 3.74, 23.038], [4.555, 7.288, 19.295], [8.494, 7.852, 15.02], [2.669, 5.478, 25.042], [8.243, 0.23, 23.237], [6.769, 0.227, 24.624], [7.915, 8.98, 25.054], [0.413, 3.556, 20.963], [10.774, 0.231, 23.041], [2.849, 5.345, 17.448], [10.719, 1.991, 24.992], [2.992, 0.229, 23.233], [2.748, 2.381, 17.696], [5.524, 7.221, 23.04], [8.245, 7.234, 23.244], [3.068, 9.003, 19.568], [4.564, 3.786, 19.279], [6.889, 1.997, 21.187], [5.516, 3.726, 23.032], [2.663, 1.983, 25.043], [4.375, 8.973, 21.344], [5.7, 0.212, 20.874], [9.6, 9.039, 21.405], [3.093, 1.958, 19.625], [10.775, 7.245, 23.048], [1.638, 1.941, 21.12], [8.239, 3.735, 23.231], [4.107, 5.478, 23.515], [7.91, 1.98, 25.043], [9.357, 5.484, 23.528], [1.519, 3.732, 24.621], [3.319, 5.552, 19.345], [5.522, 0.222, 23.037], [1.929, 6.971, 19.752], [5.472, 5.471, 24.993], [5.833, 7.163, 20.918], [9.61, 0.248, 19.424], [0.441, 7.41, 21.006], [8.56, 5.492, 19.408], [5.468, 1.979, 24.99], [9.74, 7.479, 19.472], [8.478, 8.726, 17.561], [1.525, 7.234, 24.631], [1.52, 0.232, 24.626], [4.364, 5.501, 21.32], [4.108, 8.979, 23.52], [7.915, 5.477, 25.052], [9.352, 1.984, 23.518], [7.236, 7.082, 19.284], [10.725, 8.992, 25.012], [4.103, 1.98, 23.514], [4.384, 2.002, 21.32], [6.972, 5.45, 21.166], [6.883, 8.954, 21.031], [8.295, 1.919, 19.774], [9.859, 3.277, 19.302], [6.765, 3.728, 24.62], [0.518, 0.236, 20.873], [9.361, 8.984, 23.532], [2.993, 7.231, 23.236], [5.835, 3.786, 20.887], [1.871, 0.257, 19.295], [9.912, 5.452, 21.169], [3.78, 5.642, 11.684], [0.881, 3.898, 17.534], [2.759, 0.36, 16.498], [2.735, 8.716, 17.609], [2.721, 0.806, 13.978], [3.003, 6.987, 15.176], [8.095, 4.041, 14.068], [2.745, 3.026, 12.337], [9.616, 6.884, 12.448], [7.334, 3.731, 19.27], [9.991, 9.932, 15.762], [7.094, 8.29, 10.263], [4.94, 9.932, 14.446], [4.794, 3.827, 16.832], [9.534, 5.506, 17.724], [6.385, 7.65, 13.989], [7.101, 0.289, 19.301], [10.285, 10.351, 12.892], [4.348, 0.224, 19.356], [5.982, 7.768, 17.342], [0.334, 7.654, 17.396]]}, "run_times": ["melt and quench of 2 cells with the learned potential PET-MAD, 64 runs (165 atoms): 2,137 to 5,387 s each on 4 vCPUs (AMD EPYC, Intel Xeon).", "r²SCAN relaxation, 121 runs (165 atoms): 129 to 1,321 s each on 16 vCPUs (AMD EPYC, Intel Xeon).", "HSE06 single point, 4 runs (165 atoms): 450 to 978 s each on 16 vCPUs (AMD EPYC, Intel Xeon)."]}